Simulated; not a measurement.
{"formula": "Ba4La4Cu4O9(BO3)3", "space_group": "Pmm2", "property": "magnetic ground state among collinear orders", "method": {"name": "r²SCAN+U (U = 3 eV on Cu)", "program": "dft", "known_error": "It can choose the wrong order, or give one to a crystal that really has none, and on three antiferromagnets of divalent Cu in our tests, r²SCAN with a U made the strongest coupling 1.3 to 1.9 times the measured one. Its competing phases and elements may have used any of our builds. Put on one zero, their energies agreed within 0.13 meV per atom in nine of ten, but about one magnetic run in fifty ended in another state."}, "notes": ["The moments are spins alone, and a site's is that within a sphere whose radius is about 0.4 of its atom's shortest bond.", "A label such as Cu1 counts that element's sites, in the structure's order."], "caution": "Some of these results are doubtful; see the notes after them.", "structure": {"cell": {"a": 7.759, "b": 8.071, "c": 7.591}, "sites": [["Ba", "4i", 0.2585, 0.2548, 0], ["La", "4i", 0.2474, 0.2347, 0.4814], ["Cu", "1a", 0, 0, 0.2457], ["Cu", "1b", 0, 0.5, 0.2863], ["Cu", "1c", 0.5, 0, 0.2574], ["Cu", "1d", 0.5, 0.5, 0.257], ["B", "1a", 0, 0, 0.7671], ["B", "1b", 0, 0.5, 0.7665], ["B", "1c", 0.5, 0, 0.7611], ["O", "1a", 0, 0, 0.9482], ["O", "1b", 0, 0.5, 0.9487], ["O", "1c", 0.5, 0, 0.943], ["O", "1d", 0.5, 0.5, 0.9747], ["O", "2e", 0.155, 0, 0.6772], ["O", "2e", 0.2509, 0, 0.283], ["O", "2f", 0.2484, 0.5, 0.3383], ["O", "2g", 0, 0.2497, 0.2789], ["O", "2g", 0, 0.3495, 0.6791], ["O", "2h", 0.5, 0.152, 0.6739], ["O", "2h", 0.5, 0.2504, 0.2833]], "relaxed_in": "r²SCAN+U (U = 3 eV on Cu)", "starting_structure": "a calculated one from the Alexandria database"}, "values": {"magnetic_order": "ferrimagnetic", "kind_of_order_is_decided_in_this_method": false, "net_moment_μB_per_formula_unit": 0.29, "magnetisation_T": 0.007, "site_moments_μB": {"Cu1": -0.37, "Cu2": 0.47, "Cu3": -0.38, "Cu4": 0.49, "O6": -0.07, "O7": 0.09}, "spin_polarisation_at_fermi_level_percent": -26, "list_of_orders": [{"order": "spins opposed in all of the Cu1–Cu3 pairs at 3.88 Å, all of the Cu3–Cu4 pairs at 4.04 Å, none of the Cu1–Cu2 pairs at 4.05 Å and all of the Cu1–Cu1 pairs at 7.60 Å", "energy_meV_per_magnetic_atom": -0.1}, {"order": "spins opposed in all of the Cu1–Cu3 pairs at 3.88 Å, all of the Cu3–Cu4 pairs at 4.04 Å, none of the Cu1–Cu2 pairs at 4.05 Å and none of the Cu1–Cu1 pairs at 7.60 Å", "energy_meV_per_magnetic_atom": 0}, {"order": "the ground state's order (spins opposed in none of the Cu1–Cu3 pairs at 3.88 Å, all of the Cu3–Cu4 pairs at 4.04 Å, all of the Cu1–Cu2 pairs at 4.05 Å and none of the Cu1–Cu1 pairs at 7.60 Å)", "energy_meV_per_magnetic_atom": 6.8}]}, "ground_state": {"method": "r²SCAN+U", "program": "dft", "energy_above_hull_meV_per_atom": 79}, "notes_on_the_results": {"notes": ["By their coarse meshes of k-points, the list's energies can be several meV off.", "The polarisation is averaged over about 0.1 eV, and is negative since it favours the minority spin.", "The magnetic order is undecided, since the lowest states are too close to rank with confidence. One of them has a net moment of 1.0 μB per formula unit, and the values are for another. Spins are parallel out to 3.89 Å, and opposed in all of the Cu3–Cu4 pairs at 4.04 Å and in all of the Cu1–Cu2 pairs at 4.05 Å. The pairs that O bridges at over 140° are Cu–O–Cu at 3.88 Å (151 to 166°), all parallel; and Cu–O–Cu at 4.04 Å (169 to 174°), all opposed.", "This is the lowest state found from 31 collinear starts. The list's distances and energies, per Cu, are from rougher runs with fewer k-points, on the structure relaxed from parallel spins. With the two compared states relaxed and with the full k-points, this state lies 4.9 meV per Cu below the state that parallel spins led to. The order that is lowest in the list has no final run to set against this one, so the pattern of the opposed spins is in doubt. Some spins of a parallel start turned over by themselves, so there is no relaxed parallel state to compare with. The list leaves out further states, from +6.8 up.", "This order ends lower than in the list, after a relaxation that shifts atoms by up to 0.07 Å.", "The electrons with a U may settle in several states, and this is the lowest that a search found in this cell.", "It isn't a half-metal: the minority spin has a gap of 0.45 eV, but the Fermi level lies 0.22 eV above it.", "The crystal comes out as a metal with its U, which suits insulators: a U favours moments, and an order of charges or orbitals that would open a gap can be missed."]}}